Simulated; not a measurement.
{"formula": "AgBiP2Se6", "space_group": "R-3", "property": "the gap in a hybrid whose share of exact exchange follows the crystal's screening", "method": {"name": "a dielectric-dependent hybrid, starting from the crystal as relaxed in r²SCAN+rVV10", "program": "dft", "run_in": "DD-r²SCANH with spin–orbit coupling", "in_general": "DD-r²SCANH is r²SCAN with a share 1/ε∞ of exact exchange at every range. Elements beyond Ni bring spin–orbit coupling, except beside some lanthanides. Zero-point motion, narrowing wide gaps by up to 1 eV, is omitted. Allowing for both, over 39 solids (Riemelmoser et al., 2026, Nat. Commun. 17, 8323) its mean error was 0.1 eV for gaps under 4.5 eV and 0.4 above. HSE06 rivals it only below 2 eV. The DFT code gives the permittivity and the levels, and our own scripts find the band edges among them.", "caveats": ["This hybrid has no fitted number, but its authors chose r²SCAN as its base by agreement with measured band gaps, and this crystal may have been among those compared."]}, "caution": "Some of these results are doubtful; see the notes after them.", "values": {"band_gap_by_DD-r²SCANH_in_eV": 1.75, "excess_of_the_least_direct_gap_over_the_band_gap_by_DD-r²SCANH_in_eV": 0, "electronic_permittivity_by_r²SCAN": 9.01}, "structure": {"cell": {"a": 6.665, "c": 40.044}, "sites": [["Ag", "6c", 0, 0, 0.0932], ["Bi", "6c", 0, 0, 0.4125], ["P", "6c", 0, 0, 0.2223], ["P", "6c", 0, 0, 0.2789], ["Se", "18f", 0.0009, 0.3746, 0.6274], ["Se", "18f", 0.0113, 0.6475, 0.8716]], "relaxed_in": "r²SCAN+rVV10", "starting_structure": "a measured one from the Crystallography Open Database"}, "notes_on_the_results": {"notes": ["The DFT code calculated the crystal as relaxed in r²SCAN+rVV10, with no atom moved, in the dielectric-dependent hybrid DD-r²SCANH, which here is r²SCAN with 11.1% exact exchange at every range.", "That share is the inverse of the electronic permittivity, which by perturbation theory in r²SCAN is 9.01, the mean of the principal values 6.32, 10.35 and 10.35. One share is a rough description of screening that differs so much by direction.", "Band gap in DD-r²SCANH, with spin–orbit coupling: 1.75 eV, direct, at Γ. Without the coupling the band gap is 2.20 eV. The change that the coupling makes was found on a coarser k-mesh."]}, "run_times": {"this_calculation": ["r²SCAN DFPT permittivity and Born charges with their ground state (20 atoms, 32 k-points, further k-points of its own for the field's response): 3.0 min on 16 vCPUs (AMD EPYC).", "r²SCAN-based global hybrid single point with band energies, 2 runs (20 atoms): 1.9 min (16 k-points, bands at 5 k-points) and 3.5 min (25 k-points, bands at 6 k-points) on 16 vCPUs.", "r²SCAN+SOC single point with band energies (20 atoms, 16 k-points, with a search for the band edges over many further k-points): 19 s on 16 vCPUs (Intel Xeon).", "r²SCAN-based global hybrid+SOC single point with band energies (20 atoms, 16 k-points, bands at 2 k-points): 14 min on 8 vCPUs (AMD EPYC).", "Together these used 4.3 vCPU-hours."]}}